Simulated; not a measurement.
{"series": "Binding of C₅H₇O₂⁻, to give Ce(III) with n × acetylacetonate, at a net charge of +3 − n", "what_changes": "the number of ligands, n", "about": "These values are gathered from the members' own records, and the series may have further members that aren't given here. A pair of members is compared in the methods that have both. The methods disagree on it if two put it in opposite orders, each by more than any stated margin, and it's otherwise too close to tell if one is within that margin. Signs are counted likewise. A percentage is null where the mean size is within the margin. Agreement between methods doesn't show that they're right.", "quantities": [{"quantity": "log₁₀ K of binding, with 12 outer waters", "methods_and_checks": ["Single points in def2-TZVPD and SMD water, with any CCSD(T) in a local approximation (DLPNO) and near its basis limit, on B3LYP-D4's structures and vibrations of the lowest forms that a learned potential proposed, at 25 °C. Any CCSD(T) has ωB97M-V's outer waters. All methods share their arrangements, which scatter by about 6 kJ/mol a solute, so small differences between members may be chance. Against 553 binding constants that were measured, or follow from measured constants, ωB97M-V's values with 12 outer waters were 2.5 powers of ten off on average (50% of their mean size), with a mean error of +1.8. The other methods' average misses were: PBE0-D3(BJ) 3.3, r²SCAN-D4 2.9, CCSD(T) 2.5 (on 131). Between like-charged cases that differ only in the ion or the ligand, the 2741 changes were off by 67% of their measured mean size, and 92% of the 1754 of a power of ten or more had the right sign. Within one oxidation state, the 2708 changes were off by 67% of their measured mean size, and 92% of the 1736 of a power of ten or more had the right sign. The check of ωB97M-V, whose marks were 2 powers of ten, 50% and 85%, was missed."], "members": [{"member": "n = 1", "note": "[Ce(H₂O)₈]³⁺ + C₅H₇O₂⁻ ⇌ [Ce(C₅H₇O₂)(H₂O)₆]²⁺ + 2 H₂O.", "ωB97M-V": 7.3, "PBE0-D3(BJ)": 8.1, "r²SCAN-D4": 8.5}, {"member": "n = 2", "note": "[Ce(C₅H₇O₂)(H₂O)₆]²⁺ + C₅H₇O₂⁻ ⇌ [Ce(C₅H₇O₂)₂(H₂O)₄]⁺ + 2 H₂O.", "ωB97M-V": 9.0, "PBE0-D3(BJ)": 9.7, "r²SCAN-D4": 8.9}], "agreement": {"margin": 0.5, "all methods": {"on_each_member's_sign": {"agree": 2, "disagree": 0}, "on_each_pair's_order": {"agree": 0, "disagree": 0, "too_close_to_tell": 1}}, "PBE0-D3(BJ) against ωB97M-V": {"on_each_member's_sign": {"agree": 2, "disagree": 0}, "on_each_pair's_order": {"agree": 1, "disagree": 0}, "mean_difference": 0.75, "mean_absolute_difference_as_percent_of_the_mean_size": 9.2, "mean_absolute_difference_in_changes_between_members_as_percent_of_their_mean_size": 5.9}, "r²SCAN-D4 against ωB97M-V": {"on_each_member's_sign": {"agree": 2, "disagree": 0}, "on_each_pair's_order": {"agree": 0, "disagree": 0, "too_close_to_tell": 1}, "mean_difference": 0.55, "mean_absolute_difference_as_percent_of_the_mean_size": 8.0, "mean_absolute_difference_in_changes_between_members_as_percent_of_their_mean_size": 76.5}}}, {"quantity": "log₁₀ K of binding, with no outer waters", "methods_and_checks": ["Single points in def2-TZVPD and SMD water, with any CCSD(T) in a local approximation (DLPNO) and near its basis limit, on B3LYP-D4's structures and vibrations of the lowest forms that a learned potential proposed, at 25 °C. Each species' form was chosen by ωB97M-V, allowing for outer waters, and so needn't be its lowest without them, or in another method. Against 553 binding constants that were measured, or follow from measured constants, ωB97M-V's values with no outer waters were 9.3 powers of ten off on average (185% of their mean size), with a mean error of +9.3. The other methods' average misses were: PBE0-D3(BJ) 10.0, r²SCAN-D4 10.1, LC-ωPBE-D3(BJ) 10.4, CCSD(T) 9.1 (on 188). Between like-charged cases that differ only in the ion or the ligand, the 2741 changes were off by 121% of their measured mean size, and 93% of the 1754 of a power of ten or more had the right sign. Within one oxidation state, the 2708 changes were off by 120% of their measured mean size, and 93% of the 1736 of a power of ten or more had the right sign. The check of ωB97M-V, whose marks were 2 powers of ten, 50% and 85%, was missed."], "members": [{"member": "n = 1", "note": "[Ce(H₂O)₈]³⁺ + C₅H₇O₂⁻ ⇌ [Ce(C₅H₇O₂)(H₂O)₇]²⁺ + H₂O.", "ωB97M-V": 14.3, "PBE0-D3(BJ)": 13.6, "r²SCAN-D4": 14.9, "LC-ωPBE-D3(BJ)": 13.6}, {"member": "n = 2", "note": "[Ce(C₅H₇O₂)(H₂O)₇]²⁺ + C₅H₇O₂⁻ ⇌ [Ce(C₅H₇O₂)₂(H₂O)₄]⁺ + 3 H₂O.", "ωB97M-V": 11.1, "PBE0-D3(BJ)": 11.5, "r²SCAN-D4": 10.8, "LC-ωPBE-D3(BJ)": 12.5}], "agreement": {"margin": 0.5, "all methods": {"on_each_member's_sign": {"agree": 2, "disagree": 0}, "on_each_pair's_order": {"agree": 1, "disagree": 0}}, "PBE0-D3(BJ) against ωB97M-V": {"on_each_member's_sign": {"agree": 2, "disagree": 0}, "on_each_pair's_order": {"agree": 1, "disagree": 0}, "mean_difference": -0.15, "mean_absolute_difference_as_percent_of_the_mean_size": 4.3, "mean_absolute_difference_in_changes_between_members_as_percent_of_their_mean_size": 34.4}, "r²SCAN-D4 against ωB97M-V": {"on_each_member's_sign": {"agree": 2, "disagree": 0}, "on_each_pair's_order": {"agree": 1, "disagree": 0}, "mean_difference": 0.15, "mean_absolute_difference_as_percent_of_the_mean_size": 3.5, "mean_absolute_difference_in_changes_between_members_as_percent_of_their_mean_size": 28.1}, "LC-ωPBE-D3(BJ) against ωB97M-V": {"on_each_member's_sign": {"agree": 2, "disagree": 0}, "on_each_pair's_order": {"agree": 1, "disagree": 0}, "mean_difference": 0.35, "mean_absolute_difference_as_percent_of_the_mean_size": 8.3, "mean_absolute_difference_in_changes_between_members_as_percent_of_their_mean_size": 65.6}}}, {"quantity": "the product's shortest bond from the centre to that ligand, in Å", "methods_and_checks": ["B3LYP-D4 in C-PCM water, with no outer waters. Each species' form was chosen by ωB97M-V, allowing for outer waters, and so needn't be its lowest without them, or in another method."], "members": [{"member": "n = 1", "note": "In [Ce(C₅H₇O₂)(H₂O)₇]²⁺.", "B3LYP-D4": 2.409}, {"member": "n = 2", "note": "In [Ce(C₅H₇O₂)₂(H₂O)₄]⁺.", "B3LYP-D4": 2.412}]}]}